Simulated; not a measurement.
{"formula": "Fe2PtGe", "space_group": "P4/mmm", "property": "orbital make-up of the electronic states", "method": {"name": "r²SCAN, with Löwdin's projections of the states", "program": "our DFT code", "known_error": "In our tests on 61 crystals, our DFT code and VASP agreed within 0.05 eV on a centre and 1 point on a share nine times in ten, but another choice of orbitals often changes a share by 10 to 60% of itself, and typically moves a centre by 0.1 eV, or by 0.3 for an early metal's d and 0.7 for a metal's p."}, "notes": ["Our DFT code projects the states on free atoms' orbitals, made orthogonal by Löwdin's method, and our own script averages over energy, so counts and shares are approximate.", "A shell's centre is the mean energy of the middle 80% of its filled states, over all its element's atoms, and its marks are the means around their 10% and 90% points. Its count includes its share of the bonds, so a formally empty shell has one too.", "Energies are from the Fermi level, and states are counted down to −12 eV, or −17 for Ge 4s and Ge 4p. A shell may have gaps between its marks, so its centre is a mean and needn't be a level. Weight in a distant band can pull a mark far out, and the centre too.", "Densities of states are of both spins, and are converged to about 5%, except beside narrow peaks and in dips. Those at the Fermi level are averaged over about 0.1 eV, so beside a steep edge they take in its tail.", "The rest of the states lies in shells that aren't named, such as most elements' outer s, or in no orbital, as between the atoms. Most metals' empty p shells aren't projected on, so their neighbours' counts and shares take in part of that weight.", "These states are calculated without spin–orbit coupling, which would split Pt 5d.", "The remaining notes are on the crystal's structure and ground state.", "r²SCAN puts the magnetic metals Cr, Fe and Co too low in energy beside many of their compounds, so one that has been made can seem unstable, most of all where that element is among its competing phases.", "r²SCAN can give a metal moments that are too large, or that the real one lacks, and can choose the wrong order."], "values": {"filled_shells": {"Fe 3d": {"electrons_per_atom": 6.7, "centre_eV": -3.06, "lower_mark_eV": -5.3, "upper_mark_eV": -0.9}, "Pt 5d": {"electrons_per_atom": 9.0, "centre_eV": -4.26, "lower_mark_eV": -6.3, "upper_mark_eV": -1.8}, "Ge 4s": {"electrons_per_atom": 1.5, "centre_eV": -9.76, "lower_mark_eV": -11.8, "upper_mark_eV": -2.7}, "Ge 4p": {"electrons_per_atom": 3.1, "centre_eV": -4.83, "lower_mark_eV": -7.5, "upper_mark_eV": -1.0}}, "states_at_the_fermi_level_per_eV_per_atom": 0.59, "mean_states_per_eV_per_atom_in_ranges_from_the_fermi_level": {"−1.5 to 0 eV": 0.66, "−0.3 to 0 eV": 0.65, "0 to 0.3 eV": 0.5, "0 to 1.5 eV": 0.77}, "shares_at_the_fermi_level_percent": {"Fe 3d": 57, "Pt 5d": 17, "Ge 4p": 15, "Ge 4s": 2, "the rest": 9}, "states_at_the_fermi_level_per_eV_per_atom_of_its_element": {"Fe 3d": 0.67, "Pt 5d": 0.39, "Ge 4s": 0.049, "Ge 4p": 0.35}}, "structure": {"cell": {"a": 3.687, "c": 4.001}, "sites": [["Fe", "2e", 0, 0.5, 0.5], ["Pt", "1a", 0, 0, 0], ["Ge", "1c", 0.5, 0.5, 0]], "relaxed_in": "r²SCAN", "starting_structure": "a calculated one from the Alexandria database"}, "ground_state": {"method": "r²SCAN", "program": "our DFT code", "energy_above_hull_meV_per_atom": 86, "magnetic_order": "ferromagnetic"}, "notes_on_the_results": {"notes": ["Within 1.5 eV of the Fermi level the density of states, per eV and atom and averaged over about 0.1 eV, is highest (1.29) at +1.25 eV. Within 1.5 eV of the Fermi level it is lowest (0.43) at −0.90 eV."]}, "run_times": {"this_property": ["Our DFT code, r²SCAN single point with density of states (4 atoms, 900 k-points, 5,184-point k-mesh for the density of states, spin-polarised): 80 s on 4 vCPUs (Intel Xeon)."]}}